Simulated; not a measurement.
{"formula": "C18H16N2", "space_group": "P-1", "property": "band gap", "method": {"name": "HSE06, without phonons or spin–orbit coupling, but for the values that name the coupling", "program": "dft", "known_error": ""}, "notes": ["Coordinates of k are in the reciprocal axes of the conventional cell."], "values": {"band_gap_eV": 2.88, "gap_type": "indirect", "valence_top_at": "zone-boundary point k = (0.5, 0, −0.5)", "conduction_bottom_at": "zone-boundary point k = (0, 0.5, −0.5)", "least_direct_gap_eV": 3.09, "least_direct_gap_at": "zone-boundary point k = (0, 0.5, −0.5)", "band_gap_with_spin_orbit_eV": 2.88}, "structure": {"cell": {"a": 5.02, "b": 11.614, "c": 12.114, "alpha": 109.88, "beta": 100.35, "gamma": 101.22}, "sites": [["C", "2i", 0.0292, 0.0808, 0.4089], ["C", "2i", 0.0558, 0.1855, 0.2759], ["C", "2i", 0.0888, 0.7437, 0.6355], ["C", "2i", 0.1057, 0.813, 0.5475], ["C", "2i", 0.1205, 0.2061, 0.176], ["C", "2i", 0.126, 0.0861, 0.3043], ["C", "2i", 0.1727, 0.4246, 0.904], ["C", "2i", 0.216, 0.314, 0.9366], ["C", "2i", 0.2575, 0.1275, 0.1071], ["C", "2i", 0.2651, 0.0078, 0.2356], ["C", "2i", 0.2978, 0.4243, 0.8047], ["C", "2i", 0.3107, 0.5082, 0.7451], ["C", "2i", 0.3307, 0.0294, 0.1368], ["C", "2i", 0.382, 0.2479, 0.8512], ["C", "2i", 0.4198, 0.3232, 0.7732], ["C", "2i", 0.4273, 0.6106, 0.3771], ["C", "2i", 0.4424, 0.695, 0.3185], ["C", "2i", 0.45, 0.4902, 0.6542], ["H", "2i", -0.0054, 0.7509, 0.4531], ["H", "2i", 0.0307, 0.3569, 0.4124], ["H", "2i", 0.014, 0.2502, 0.9264], ["H", "2i", 0.0672, 0.2823, 0.152], ["H", "2i", 0.2149, 0.5859, 0.7708], ["H", "2i", 0.2699, 0.148, 0.7954], ["H", "2i", 0.298, 0.746, 0.6831], ["H", "2i", 0.322, 0.8525, 0.5479], ["H", "2i", 0.3069, 0.142, 0.0285], ["H", "2i", 0.3204, 0.9327, 0.2607], ["H", "2i", 0.3293, 0.3498, 0.0327], ["H", "2i", 0.3173, 0.6226, 0.4478], ["H", "2i", 0.3468, 0.7731, 0.3439], ["H", "2i", 0.4387, 0.9701, 0.0819], ["H", "2i", 0.4131, 0.7492, 0.0966], ["H", "2i", 0.4667, 0.5553, 0.6077], ["N", "2i", 0.052, 0.5098, 0.9537], ["N", "2i", 0.0558, 0.994, 0.4507]], "relaxed_in": "r²SCAN+rVV10", "starting_structure": "a measured one from the Crystallography Open Database"}, "ground_state": {"method": "r²SCAN+rVV10", "program": "dft", "energy_above_hull_meV_per_atom": 180, "band_gap_eV": 2.22, "magnetic_order": "none"}, "notes_on_the_results": {"notes": ["Spin–orbit coupling doesn't change the gap in r²SCAN on this structure, and so is taken not to change HSE06's.", "The remaining notes are on the crystal's structure and ground state.", "Its volume ends 6% smaller than in the measured structure from which it began. The calculation leaves out thermal and zero-point expansion."]}, "run_times": {"this_property": ["HSE06 single point with band energies (72 atoms, 20 k-points, bands at 7 k-points): 55 s on 32 vCPUs (Intel Xeon).", "r²SCAN single point, 2 runs (72 atoms): 15 s (16 k-points) and 70 s (72 k-points) on 16 vCPUs (Intel Xeon).", "r²SCAN single point with band energies, 2 runs (72 atoms, 16 k-points): 14 s (bands at 14 k-points) and 55 s (bands at 82 k-points) on 16 vCPUs (Intel Xeon).", "r²SCAN+SOC single point with band energies (72 atoms, 16 k-points, with a search for the band edges over many further k-points): 44 s on 16 vCPUs (Intel Xeon).", "Together these used 82 vCPU-minutes.", "Of these, the runs added for a study of the band edges with spin–orbit coupling (methods run: r²SCAN, r²SCAN+SOC) used 53 vCPU-minutes.", "A calculation may also rest on runs that weren't added for it."]}}